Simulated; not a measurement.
{"formula": "ScPd2Si2", "space_group": "Cmc2_1", "property": "orbital make-up of the electronic states", "method": {"name": "r²SCAN, with Löwdin's projections of the states", "program": "our DFT code", "known_error": "In our tests on 61 crystals, our DFT code and VASP agreed within 0.05 eV on a centre and 1 point on a share nine times in ten, but another choice of orbitals often changes a share by 10 to 60% of itself, and typically moves a centre by 0.1 eV, or by 0.3 for an early metal's d and 0.7 for a metal's p."}, "notes": ["Our DFT code projects the states on free atoms' orbitals, made orthogonal by Löwdin's method, and our own script averages over energy, so counts and shares are approximate.", "A shell's centre is the mean energy of the middle 80% of its filled states, over all its element's atoms, and its marks are the means around their 10% and 90% points. Its count includes its share of the bonds, so a formally empty shell has one too.", "Energies are from the Fermi level, and states are counted down to −12 eV, or −17 for Sc 3d and Si 3p. A shell may have gaps between its marks, so its centre is a mean and needn't be a level. Weight in a distant band can pull a mark far out, and the centre too.", "Densities of states are of both spins, and are converged to about 5%, except beside narrow peaks and in dips. Those at the Fermi level are averaged over about 0.1 eV, so beside a steep edge they take in its tail.", "The rest of the states lies in shells that aren't named, such as most elements' outer s, or in no orbital, as between the atoms. Most metals' empty p shells aren't projected on, so their neighbours' counts and shares take in part of that weight.", "The d shell of Sc is wide enough to take in part of the neighbours' states, so its weight in the filled states and at the Fermi level can be too high."], "structure": {"cell": {"a": 3.842, "b": 11.385, "c": 7.317}, "sites": [["Sc", "4a", 0, 0.087, 0], ["Pd", "4a", 0, 0.1902, 0.3829], ["Pd", "4a", 0, 0.3873, 0.144], ["Si", "4a", 0, 0.2475, 0.6922], ["Si", "4a", 0, 0.4407, 0.8154]], "relaxed_in": "r²SCAN", "starting_structure": "a calculated one from the Alexandria database"}, "values": {"filled_shells": {"Sc 3d": {"electrons_per_atom": 1.9, "centre_eV": -2.01, "lower_mark_eV": -6.2, "upper_mark_eV": -0.2}, "Pd 4d": {"electrons_per_atom": 9.2, "centre_eV": -4.18, "lower_mark_eV": -6.1, "upper_mark_eV": -2.1}, "Si 3p": {"electrons_per_atom": 3.0, "centre_eV": -3.89, "lower_mark_eV": -7.1, "upper_mark_eV": -0.7}}, "states_at_the_fermi_level_per_eV_per_atom": 0.46, "mean_states_per_eV_per_atom_in_ranges_from_the_fermi_level": {"−1.5 to 0 eV": 0.47, "−0.3 to 0 eV": 0.5, "0 to 0.3 eV": 0.37, "0 to 1.5 eV": 0.39}, "shares_at_the_fermi_level_percent": {"Sc 3d": 37, "Si 3p": 31, "Pd 4d": 24, "the rest": 9}, "states_at_the_fermi_level_per_eV_per_atom_of_its_element": {"Sc 3d": 0.84, "Pd 4d": 0.28, "Si 3p": 0.35}}, "ground_state": {"method": "r²SCAN", "program": "our DFT code", "energy_above_hull_meV_per_atom": 23, "magnetic_order": "none"}, "notes_on_the_results": {"notes": ["Within 1.5 eV of the Fermi level the density of states, per eV and atom and averaged over about 0.1 eV, is highest (0.53) at −0.60 eV. Within 1.5 eV of the Fermi level it is lowest (0.22) at the upper end of that range.", "The remaining notes are on the crystal's structure and ground state.", "The crystal lies 23 meV per atom above another structure of this formula, one built by analogy with a form of LuPd₂Si₂, in space group I4/mmm."]}, "run_times": {"this_property": ["Our DFT code, r²SCAN single point with density of states (10 atoms, 500 k-points, 2,916-point k-mesh for the density of states): 43 s on 16 vCPUs (AMD EPYC)."]}}